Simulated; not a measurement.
{"formula": "AgIn2", "space_group": "I4_1/amd", "property": "electric field gradients and quadrupole couplings", "method": {"name": "r²SCAN", "program": "our DFT code", "known_error": "In our tests on 74 crystals, 83 quadrupole couplings of various elements lay typically 10% from the measured ones, and within 25% four times in five, though small ones can be far off."}, "notes": ["The gradients are for atoms at rest. Vzz is the tensor's principal value of largest size. A coupling is the size of eQVzz/h, for the isotope's tabulated quadrupole moment Q (Stone, IAEA, INDC(NDS)-0833, 2021).", "Spin–orbit coupling is left out, which can move the gradients at and beside In. In our tests it moved some heavy elements' by next to nothing, and Bi's in Bi₂Se₃ by over half."], "caution": "Some of these results are doubtful; see the notes after them.", "structure": {"origin_choice": 2, "cell": {"a": 3.192, "c": 26.499}, "sites": [["Ag", "4a", 0, 0.75, 0.125], ["In", "8e", 0, 0.25, 0.3007]], "relaxed_in": "r²SCAN", "starting_structure": "a calculated one from the Alexandria database"}, "values": {"sites": {"Ag": {"Vzz_1e21_V_per_m2": -0.83, "asymmetry": 0.0}, "In": {"Vzz_1e21_V_per_m2": -1.98, "asymmetry": 0.31, "Vzz_axis": "along c", "isotope": "115In", "quadrupole_coupling_size_MHz": 37.0, "highest_NQR_line_MHz": 6.12}}}, "ground_state": {"method": "r²SCAN", "program": "our DFT code", "energy_above_hull_meV_per_atom": 43, "magnetic_order": "none"}, "repeats": [{"of": "a calculation of field gradients", "report": ["Electric field gradients at In, by VASP in r²SCAN, for the crystal at rest. Vzz is the tensor's principal value of largest size, in 10²¹ V/m², and η its asymmetry. C_Q is the size of eQVzz/h, for ¹¹⁵In, which has spin 9/2 and Q = +772 mb. Every atom is held where it was in our DFT code's calculation of the field gradients.", "In: Vzz = −1.83 along c and η = 0.29, so ¹¹⁵In has C_Q = 34.2 MHz and its highest NQR line at 5.66 MHz. A coarser mesh of k-points changes it by 13%.", "Vzz at other sites: Ag −0.91.", "Spin–orbit coupling is left out, which can move the gradients at and beside In.", "In our tests in r²SCAN, gradients of over 10²¹ V/m² differed between the two codes by 2.5% in the median, and by 14% or more at one site in ten.", "The number of sites follows from the structure, which the repeat holds, so it isn't checked."]}], "notes_on_the_results": {"notes": ["At In, a coarser mesh of k-points changes the gradient by 13%.", "By Löwdin's projections, In's p orbital along the axis of Vzz holds 0.72 electrons, and the two across it 0.67 each on average. These counts move charge from anions to cations, so they compare only between sites with like neighbours, and to about 0.03 electron. In our tests an imbalance of under 0.2 electron followed the gradient poorly.", "At Ag, a coarser mesh of k-points may change the gradient by up to a quarter, or by 0.04 × 10²¹ V/m² where it is small.", "The remaining notes are on the crystal's structure and ground state.", "The crystal lies 43 meV per atom above another structure of this formula, one built by analogy with a form of AuIn₂, in space group Fm-3m.", "Another structure of this formula, a measured one (COD 1509415) in space group I4/mcm, lies 24 meV per atom below the crystal."]}, "run_times": {"this_property": ["Our DFT code, r²SCAN single point with electric field gradients (6 atoms, 3,136 k-points): 16 s on 16 vCPUs (Intel Xeon).", "Our DFT code, r²SCAN single point with electric field gradients (6 atoms, 1,600 k-points): 25 s on 4 vCPUs (Intel Xeon).", "Our DFT code, r²SCAN single point (6 atoms, 648 k-points): 23 s on 4 vCPUs (Intel Xeon).", "Together these used 7.5 vCPU-minutes."]}}